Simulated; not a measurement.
{"formula": "Mg2GeSe4", "space_group": "Pnma", "property": "relaxed structure and ground state", "method": {"name": "vdW-DF-cx", "program": "VASP 6.6.1", "in_general": "The crystal is relaxed with density functional theory in VASP, a plane-wave PAW code, using vdW-DF-cx, a nonlocal van der Waals functional, with spin. DFT starts from a learned potential's guess (PET-MAD or PET-OMat) where that lies near the starting structure, and from the starting structure too where the guess goes far. A few collinear magnetic orders are tried wherever a moment survives, and the relaxation keeps the starting symmetry unless such an order lowers it. All this is at 0 K, for perfectly ordered crystals, without zero-point energy, spin–orbit coupling or a Hubbard U. VASP gives the energies, forces and stresses, and our own optimiser moves the atoms and the cell, with the stress corrected for the finite cutoff."}, "values": {"volume_Å3_per_atom": 23.91, "density_g_per_cm3": 4.34, "formation_energy_eV_per_atom": -0.849, "band_gap_eV": 1.36, "least_direct_gap_eV": 1.5, "magnetic_order": "none"}, "structure": {"cell": {"a": 13.468, "b": 7.839, "c": 6.342}, "sites": [["Mg", "4a", 0, 0, 0], ["Mg", "4c", 0.2308, 0.25, 0.4956], ["Ge", "4c", 0.4116, 0.25, 0.9099], ["Se", "4c", 0.0725, 0.25, 0.7498], ["Se", "4c", 0.4071, 0.25, 0.2802], ["Se", "8d", 0.1692, 0.5141, 0.2427]], "relaxed_in": "vdW-DF-cx", "starting_structure": "a calculated one from the Materials Project", "before_relaxation": {"space_group": "Pnma", "cell": {"a": 13.5, "b": 7.854, "c": 6.338}, "sites": [["Mg", "4a", 0, 0, 0], ["Mg", "4c", 0.2308, 0.25, 0.4973], ["Ge", "4c", 0.4114, 0.25, 0.9104], ["Se", "4c", 0.0708, 0.25, 0.7481], ["Se", "4c", 0.4071, 0.25, 0.2784], ["Se", "8d", 0.1681, 0.5156, 0.245]]}}, "notes_on_the_results": {"notes": ["Relaxed Mg₂GeSe₄: space group Pnma, 28 atoms in the primitive cell, 23.91 Å³ per atom, 4.34 g/cm³", "Neighbours: Mg1 has 6 Se (2 at 2.70, 2 at 2.71 and 2 at 2.75 Å) [MgSe₆ octahedron, angles 83 to 97°]. Mg2 has 6 Se at 2.67 to 2.77 Å [MgSe₆ octahedron, angles 82 to 98°]. Ge has 4 Se (1 at 2.35 and 3 at 2.39 Å) [GeSe₄ tetrahedron, angles 101 to 117°]. Se1 has 1 Ge at 2.39 Å and 3 Mg (1 at 2.67 and 2 at 2.70 Å). Se2 has 1 Ge at 2.35 Å and 3 Mg (2 at 2.71 and 1 at 2.74 Å). Se3 has 1 Ge at 2.39 Å and 3 Mg (2 at 2.75 and 1 at 2.77 Å). The shortest Mg–Ge distance is 3.47 Å and Mg–Mg 3.92 Å.", "Formation energy: −0.849 eV per atom, from hcp Mg (space group P6_3/mmc), Ge (space group Fd-3m) and trigonal Se (space group P3_121).", "Magnetism: no moments survive from a start with parallel spins.", "Band gap (vdW-DF-cx): 1.36 eV, indirect, from Γ to a point near k = (0, 0, 0.33). The least direct gap is 1.50 eV, at a point near k = (0, 0, 0.31). Here k is in the reciprocal axes of the conventional cell."]}, "run_times": {"this_calculation": ["The learned potential PET-MAD, first guess at the structure, which DFT may not use (28 atoms): 11 s on 4 vCPUs (Intel Xeon).", "VASP, vdW-DF-cx single point, 2 runs (28 atoms): 3.0 min (36 k-points) and 3.2 min (8 k-points, spin-polarised, light settings) on 32 vCPUs.", "The learned potential PET-OMat, finite-difference Hessian to precondition DFT's relaxation (28 atoms): 11 s on 4 vCPUs (AMD EPYC).", "VASP, vdW-DF-cx relaxation (28 atoms, 8 k-points, 3 steps): 3.1 min on 32 vCPUs (Intel Xeon).", "VASP, vdW-DF-cx single point with band energies (28 atoms, 18 k-points, bands at 60 k-points): 9.3 min on 32 vCPUs (AMD EPYC).", "Together these used 10 vCPU-hours."]}}